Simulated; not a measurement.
{"property": "capture of carriers at a defect's level", "host": "hexagonal La₂O₃", "formula": "La2O3", "space_group": "P-3m1", "defect": "a vacancy of La", "symbol": "v_La", "level": "(-2/-3)", "series": ["Capture at the levels of v_La in hexagonal La₂O₃", "Capture at the (-2/-3) level of v_La in hexagonal La₂O₃, alone and with a neighbouring defect", "Capture at the (-2/-3) level of defects on a site of La in hexagonal La₂O₃", "Capture at the (-2/-3) level of a vacancy on a cation's site, in several hosts"], "method": "Every value is calculated by DFT, and not measured, in our plane-wave PAW DFT code. Each is under its method's name: the screened hybrid HSE06; DD-r²SCAN, which is r²SCAN with a share of 1/ε∞ = 0.225 of unscreened exact exchange; the middle-range hybrid HISS; or plain r²SCAN, whose gap is too narrow. The cell has 120 sites, on r²SCAN's lattice, with one mean-value k-point and smooth cutoffs centred on 510 eV (HSE06 and HISS) and 540 eV (DD-r²SCAN and r²SCAN). Each charge's start came from a search of many sites, shapes and spins in r²SCAN and HSE06, on an earlier build. HSE06 relaxed those starts. To find two states that a downhill path joins, one charge's structure is then given the other charge and relaxed. Each method relaxed both states at those spins, and followed each along the line through the minima, with closed shells kept unpolarised. Lower electronic states were searched for at both minima's structures, and not at the other points. The points take a looser SCF tolerance than the default, which moved a test's energy by under 0.2 meV. Where the carrier leaves its orbital on the defect, the difference of the two curves is extended as a straight line. Levels have Kumagai and Oba's correction (Phys. Rev. B 89, 195205), and count from that method's own band edges. The ions beyond the cell are added, as a second vibration that a point charge displaces, to the relaxation energies, Huang–Rhys factors, light, barriers and cross-sections. Cross-sections follow Alkauskas, Yan and Van de Walle (Phys. Rev. B 90, 075202), on each method's anharmonic curves. All take HSE06's electron–phonon coupling with the bands within 26 meV of the edge, uncorrected for the cell's charge, and a point charge's Sommerfeld factor at HSE06's harmonic mean mass. That analysis is by our own code. There is no spin–orbit coupling, dispersion term, vibrational entropy or narrowing of the gap by vibrations.", "lab_check": {"result": "This kind missed most of the marks that were set before it was compared with measurements. Only its levels passed. The figures are HSE06's, mostly for Si, Ge and GaN, and no gate oxide or silicon nitride was checked.", "levels": "Passed in HSE06 and DD-r²SCAN, and missed in the other two. 55 of 57 were found, and missed by 0.13 eV on average (10% of the gap), and by up to 0.67. DD-r²SCAN's missed by 0.13, HISS's by 0.18 and r²SCAN's by 0.28. Differences within a host missed by 0.14 eV, which is 90% of their mean size, though those over 0.2 eV had the right sign in 93% of pairs. The only three in oxides (Ga₂O₃ and ZnO) were all about 0.4 eV too shallow (34 to 71% of their depth). HSE06's gaps of GaN and AlN are 8% too narrow, and the other hybrids' 5 to 16% too wide. Oxides' gaps may be further off.", "relaxation_energies": "Missed. 20 were too large by 0.17 eV on average (53% of the measured mean), as an offset and not a factor, and the other hybrids' were larger still. In GaN about 0.07 eV of that comes from how the measured ones are defined. Changes within a host were good to 28%, and those over 0.1 eV had the right sign in 96% of pairs. Ten phonon energies were 37% too low, largely as they leave out the ions beyond the cell.", "light": "Missed. All 16 energies were too low, by 0.45 eV on average (17%; DD-r²SCAN's missed by 12% and HISS's by 11%) and by up to 1.3 in ZnO, though changes over 0.2 eV within a host all had the right sign. Ten widths in GaN were within 11% on average, but their order was unreliable.", "cross_sections": "Missed badly. 30 of 44 got a value. The 16 that release under three times their relaxation energy were off by a median factor of 10, and by up to 10⁵. The other 14 were off by a median factor of about 6,000, and by up to 10¹⁰ or more, nearly all too low, as were all 7 at attractive centres.", "barriers": "Missed. The cross-sections' own had a value for only 11, which missed by 0.02 eV on average, or as much as their size. Of the 16 classical barriers on the curves, 8 were under 0.1 eV, and the rest were 0.12 to 2.3 eV. So a high barrier or a small cross-section here doesn't show that the real capture is slow."}, "known_error": "A random sample, of 69 levels of 25 defects, was repeated in HSE06 in a cell about twice as large, at one k-point. In gaps over 2 eV the levels moved by 0.3% of the gap on average, the relaxation energies by 1.5% of their mean and the barriers by 5% of theirs. In narrower gaps those were 1.3%, 7% and 27%, the last mostly in a few cases. Cross-sections typically moved under twofold, but at worst by over 10⁵ (in Ge). By the later, fuller set of those repeats, about one in nine distances between the minima, and one in seven Huang–Rhys factors, moved by 10% or more. Searching 26 crossings in all coordinates changed their barriers by about 20% of their mean, and lowered 5 by over 0.1 eV. In a small cell, VASP's HSE06 repeated 172 sums of the two relaxation energies to 0.3% of their mean in the wider gaps, and to 0.5% in the narrower. In one more it ended in another electronic state, and was 55% higher. A barrier that rests on an extended curve is rough. Searching 61 defects again, with three times the random moves, found a lower state at 7 of their 183 stable charges (4%).", "definitions": "Q is the mass-weighted distance along the straight line from the higher charge's minimum (x = 0) to the lower's (x = 1). A charge's relaxation energy is its energy at the other's structure above its own minimum. Its phonon energy is from the cell's curvature along Q about that minimum, and its Huang–Rhys factor counts the phonons in its relaxation. A barrier on the curves is the least classical energy at which the two states meet, with the carrier at its band's edge. Tunnelling or a crossing off the line can make a real activation energy far lower, and a repulsive centre's field adds to it. Marcus's is (released − λ)²/4λ, for the mean relaxation energy λ, where the two are within twofold. A capture is inverted if it releases more than the final charge's relaxation energy. Light's energies are vertical ones, between the level and that band's edge. They're given where they lie in the gap and both charges keep the carrier on the defect, and don't show that it glows. A width is at half height, for a Gaussian. It takes one vibration along the line for all those in the cell, and so is narrower than they would give wherever soft and stiff ones both take part. A cross-section is for direct capture by many phonons alone, into one final structure, and is the coefficient over √(3kT/m), with the density-of-states mass. It leaves out capture through excited or hydrogen-like states, other vibrations, Auger capture and light, so a real one can be far larger. The carrier is taken to be in its band, though many oxides trap holes by themselves. A host's atom between the sites, with an empty site beside it, has sometimes just swung aside by about 1 Å, with its bonds whole. A small v is a vacancy.", "notes_with_values_in_HSE06_unless_they_name_another_method": ["In this host HSE06 traps a hole with no defect, about 0.29 eV from its band's edge. So a defect binds one only by as much as its level is deeper than that.", "Some of these results are doubtful; see the notes after them."], "band_gap_eV": {"HSE06": 5.24, "DD-r²SCAN": 6.03, "HISS": 5.89, "r²SCAN": 4.23}, "level_above_valence_band_eV": {"HSE06": 0.96, "DD-r²SCAN": 1.45, "HISS": 1.45, "r²SCAN": 0.36}, "distance_between_the_minima_u½Å": {"HSE06": 3.97, "DD-r²SCAN": 3.9, "HISS": 3.95, "r²SCAN": 3.54}, "longest_move_of_an_atom_Å": {"HSE06": 0.29, "DD-r²SCAN": 0.26, "HISS": 0.24, "r²SCAN": 0.25}, "part_of_each_relaxation_energy_from_ions_beyond_the_cell_eV": 0.31, "states": [{"charge": -2, "net_spin_μB": 1, "structure_in_HSE06": "One O lies between the sites, with 4 La at 2.36 to 2.55 Å and 3 O at 2.39 to 2.95 Å. A 7-fold site of La is empty, 3.53 Å from the O. A 4-fold site of O is empty, 1.09 Å from the O. The two empty sites are 2.45 Å apart.", "relaxation_is_a_rough_one_from_an_extended_curve_in": "HSE06 and r²SCAN", "relaxation_energy_eV": {"HSE06": 1.06, "DD-r²SCAN": 1.12, "HISS": 1.2, "r²SCAN": 0.68}, "phonon_energy_meV": {"HSE06": 22, "DD-r²SCAN": 22, "HISS": 22, "r²SCAN": 19}, "Huang_Rhys_factor": {"HSE06": 40.0, "DD-r²SCAN": 42.0, "HISS": 45.0, "r²SCAN": 25.0}}, {"charge": -3, "net_spin_μB": 0, "structure_in_HSE06": "A 7-fold site of La is empty. Of the host's other atoms, these have drawn together: La–O from 3.68 to 2.63 Å.", "relaxation_energy_eV": {"HSE06": 1.48, "DD-r²SCAN": 1.42, "HISS": 1.39, "r²SCAN": 1.22}, "phonon_energy_meV": {"HSE06": 25, "DD-r²SCAN": 25, "HISS": 24, "r²SCAN": 24}, "Huang_Rhys_factor": {"HSE06": 52.0, "DD-r²SCAN": 50.0, "HISS": 49.0, "r²SCAN": 42.0}}], "electron_capture": {"reaction": "v_La(-2) + e⁻ → v_La(-3)", "centre": "repulsive", "energy_released_eV": {"HSE06": 4.28, "DD-r²SCAN": 4.58, "HISS": 4.44, "r²SCAN": 3.87}, "Marcus's_barrier_eV": {"HSE06": 1.77, "DD-r²SCAN": 2.14, "HISS": 1.91, "r²SCAN": 2.24}, "emitted_light_eV": {"HSE06": 2.8, "DD-r²SCAN": 3.16, "HISS": 3.05, "r²SCAN": 2.65}, "its_width_at_0_K_eV": {"HSE06": 0.56, "DD-r²SCAN": 0.53, "HISS": 0.52, "r²SCAN": 0.53}, "absorbed_light_that_frees_the_carrier_eV": {"DD-r²SCAN": 5.7, "HISS": 5.64}, "direct_multiphonon_cross_section_at_300_K_cm²": {"HSE06": "under 1e-24", "DD-r²SCAN": "under 1e-24", "HISS": "under 1e-24", "r²SCAN": "under 1e-24"}, "in_HSE06": {"coupling_eV_per_u½Å": 0.0063, "coupling_taken_at": "v_La(-2)", "Sommerfeld_factor_at_300_K": 0.0037}}, "hole_capture": {"reaction": "v_La(-3) + h⁺ → v_La(-2)", "centre": "attractive", "energy_released_eV": {"HSE06": 0.96, "DD-r²SCAN": 1.45, "HISS": 1.45, "r²SCAN": 0.36}, "barrier_rests_on_an_extended_curve_in": "HSE06, DD-r²SCAN, HISS and r²SCAN", "barrier_on_the_curves_eV": {"HSE06": 0.0, "DD-r²SCAN": 0.04, "HISS": 0.02, "r²SCAN": 0.04}, "Marcus's_barrier_eV": {"HSE06": 0.02, "DD-r²SCAN": 0.01, "HISS": 0.0, "r²SCAN": 0.09}, "emitted_light_eV": {"DD-r²SCAN": 0.33, "HISS": 0.25}, "absorbed_light_that_frees_the_carrier_eV": {"HSE06": 2.44, "DD-r²SCAN": 2.88, "HISS": 2.84, "r²SCAN": 1.58}, "doubts_on_the_cross_section": "A value over 1.9e-14 cm² passes what s-wave scattering allows at 300 K, so it only shows that the capture is very fast.", "direct_multiphonon_cross_section_at_300_K_cm²": {"HSE06": 1.8e-13, "DD-r²SCAN": 8.4e-14, "HISS": 1.3e-13, "r²SCAN": 3.9e-14}, "its_range_among_the_hybrids_in_decades": 0.3, "in_HSE06": {"coupling_eV_per_u½Å": 0.011, "coupling_taken_at": "v_La(-2)", "Sommerfeld_factor_at_300_K": 25.0, "coefficient_at_300_K_cm³_per_s": 1.4e-06, "cross_section_cm²": {"150 K": 4.3e-13, "450 K": 1e-13}, "its_activation_energy_near_300_K_eV": -0.03}}, "agreement_between_methods": {"the_level_lies": {"in the gap's lower half": "HSE06, DD-r²SCAN, HISS and r²SCAN"}, "the_lower_barrier_on_the_curves_is": {"the hole's": "HSE06, DD-r²SCAN, HISS and r²SCAN"}, "the_electron's_capture_is": {"inverted": "HSE06, DD-r²SCAN, HISS and r²SCAN"}, "the_hole's_capture_is": {"not inverted": "HSE06 and r²SCAN", "inverted": "DD-r²SCAN and HISS"}, "range_of_λ_among_the_hybrids_as_percent_of_its_mean": 2}, "atoms_in_HSE06": {"orbital_that_takes_the_carrier": "By Löwdin's projections at x = 0.5 and one k-point, which can make like atoms differ, it has 58% on O2 (mostly p) and 20% on O1 (mostly p), and 4% on the half of the atoms that is furthest from the defect.", "bonds_and_near_distances_that_change_most_Å_from_-2_to_-3": ["O1–O2 2.39 → 2.93", "O2–La7 2.772 → 2.520", "La6–O2 2.741 → 2.510", "La5–O2 2.785 → 2.576", "O9–O1 5.808 → 5.619", "La3–O1 2.525 → 2.341", "O10–O1 5.797 → 5.615", "O3–O1 3.700 → 3.551", "La4–O2 2.742 → 2.872", "O11–La8 2.533 → 2.405"], "shortest_distances_between_a_vacancy's_neighbours_Å": ["O–O 3.47 → 3.45 (3.14 in the perfect crystal)", "O–O 3.48 → 3.45 (3.14 in the perfect crystal)", "O–O 3.47 → 3.47 (3.14 in the perfect crystal)", "O–O 3.49 → 3.47 (3.14 in the perfect crystal)", "O–O 3.47 → 3.48 (3.14 in the perfect crystal)", "O–O 3.50 → 3.48 (3.14 in the perfect crystal)"], "columns": "atom | place at x = 0, in Å from the defect's middle | move to x = 1, in Å | moments at x = 0 and 1, in μB | Bader charges likewise", "nearest_atoms": ["O1 | 0.12 -0.06 -1.53 | -0.18 0.10 0.15 | 0.28 0.00 | -1.25 -1.41", "La2 | -0.08 -2.37 -1.08 | 0.03 0.09 -0.01 | 0.00 0.00 | 2.12 2.11", "La3 | -2.04 1.18 -1.13 | -0.03 0.02 0.04 | 0.02 0.00 | 2.12 2.11", "O2 | 1.94 -1.13 -2.65 | 0.23 -0.14 -0.10 | 0.64 0.00 | -1.03 -1.46", "O3 | -2.09 1.21 1.16 | -0.07 0.04 0.06 | 0.00 0.00 | -1.37 -1.37", "La4 | -0.08 0.05 -4.08 | 0.03 -0.01 0.06 | 0.00 0.00 | 2.15 2.14", "O4 | -0.07 -2.42 1.21 | 0.01 0.03 0.00 | 0.00 0.00 | -1.37 -1.37", "O5 | 2.08 1.28 1.22 | -0.04 -0.03 -0.01 | 0.00 0.00 | -1.37 -1.37", "O6 | -2.27 -1.24 -2.73 | -0.01 -0.03 -0.02 | 0.00 0.00 | -1.46 -1.46", "O7 | -0.07 2.62 -2.77 | 0.02 0.02 -0.02 | 0.00 0.00 | -1.46 -1.45", "O8 | 2.21 -1.27 3.57 | -0.03 -0.01 0.03 | 0.00 0.00 | -1.45 -1.45", "O9 | -2.31 -1.28 3.60 | 0.02 0.00 0.00 | 0.00 0.00 | -1.45 -1.45", "O10 | -0.05 2.66 3.59 | -0.01 0.01 -0.01 | 0.00 0.00 | -1.45 -1.45", "La5 | 3.95 -2.29 -1.11 | -0.04 0.02 -0.03 | 0.01 0.00 | 2.12 2.12", "La6 | 3.90 0.08 -4.15 | -0.03 -0.10 0.02 | 0.01 0.00 | 2.12 2.12", "La7 | 1.88 -3.44 -4.18 | 0.06 0.09 0.03 | 0.01 0.00 | 2.12 2.12", "O11 | 3.84 -2.22 -4.70 | 0.11 -0.07 -0.15 | 0.03 0.00 | -1.40 -1.40", "La8 | 3.87 -2.23 -7.23 | 0.04 -0.03 -0.02 | 0.00 0.00 | 2.13 2.12"]}, "curves_in_HSE06": {"columns": "x | Q in u½Å | the cell's energy in eV above its own minimum, of v_La(-2) | of v_La(-3). Brackets mark a point that the curve leaves out, as one charge's electrons are changing their state there or before it, and a dash one that wasn't obtained.", "points": ["-1.36 | -5.41 | 2.655 | (7.716)", "-1.08 | -4.28 | 1.461 | 5.881", "-0.77 | -3.04 | 0.648 | 4.022", "-0.41 | -1.64 | 0.166 | 2.435", "0.00 | 0.00 | 0.000 | 1.174", "0.25 | 0.99 | 0.053 | 0.651", "0.50 | 1.99 | 0.202 | 0.287", "0.75 | 2.98 | 0.429 | 0.072", "1.00 | 3.97 | (0.603) | 0.000", "1.35 | 5.36 | (0.736) | 0.142", "1.72 | 6.81 | – | 0.608", "2.08 | 8.25 | – | 1.412", "2.45 | 9.72 | – | 2.616"]}, "host_crystal": {"primitive_cell_Å": ["3.9352 0.0000 0.0000", "-1.9676 3.4080 0.0000", "0.0000 0.0000 6.1270"], "supercell_matrix": [[2, 4, 0], [2, -2, 0], [-1, -2, -2]], "nearest_image_Å": 13.6, "means_over_directions_in_r²SCAN": {"optical_permittivity": 4.45, "static_permittivity": 26.2, "mean_longitudinal_optical_phonon_meV": 64}, "masses_of_one_band_and_valley_in_HSE06": {"electron": {"density_of_states": 1.0, "harmonic_mean": 1.0}, "hole": {"density_of_states": 2.3, "harmonic_mean": 1.9}}}, "notes_on_the_results": {"notes_with_values_in_HSE06_unless_they_name_another_method": ["v_La(-2) is never the lowest charge (a negative U), by at least 0.56 eV: -1 and -3 are equal at 1.52 eV from the valence band's edge."]}, "run_times": ["HSE06 relaxation and search for lower electronic states in our DFT code, 3 runs (119 atoms): 20 to 28 s each on one H200.", "HSE06 in our DFT code: both charges' relaxations, the points of both curves, and the searches for lower electronic states (119 atoms): 212 s on one H200.", "HSE06 relaxation of the perfect supercell, and band edges in the primitive cell, in our DFT code (120 atoms): 19 s on one H200.", "HSE06 electron–phonon couplings with the band edges in our DFT code (119 atoms): 162 s on one H200.", "DD-r²SCAN in our DFT code: both charges' relaxations, the points of both curves, and the searches for lower electronic states (119 atoms): 273 s on one H200.", "DD-r²SCAN relaxation of the perfect supercell, and band edges in the primitive cell, in our DFT code (120 atoms): 19 s on one H200.", "HISS in our DFT code: both charges' relaxations, the points of both curves, and the searches for lower electronic states (119 atoms): 270 s on one H200.", "HISS relaxation of the perfect supercell, and band edges in the primitive cell, in our DFT code (120 atoms): 31 s on one H200.", "r²SCAN in our DFT code: both charges' relaxations, the points of both curves, and the searches for lower electronic states (119 atoms): 1,023 s on 32 vCPUs (Intel Xeon).", "r²SCAN relaxation of the perfect supercell, and band edges in the primitive cell, in our DFT code (120 atoms): 18 s on 32 vCPUs (AMD EPYC)."]}